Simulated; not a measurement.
{"subject": "Diffusion of one Pt adatom on Ir(111) under 1.5% of biaxial tension", "series": ["Adatoms on Ir(111) under 1.5% of biaxial tension, in which the adatom changes", "Pt adatoms on Ir(111), under strain, in which the biaxial strain changes"], "substrate": "The cell has Ir₆₄ and one adatom, in 11.01 × 11.01 Å at 60°, and is 22.1 Å high. It was cut from the fcc crystal (a = 3.834 Å in r²SCAN+rVV10), with close-packed rows along x, and its lowest 32 atoms are held. The clean slab was relaxed in each semilocal method, also from one random shake, which found nothing lower by over 0.02 eV. No other reconstruction was tried, whatever the real face does.", "method": {"r²SCAN+rVV10": "Plane-wave PAW in the DFT code, with a cutoff of 570 eV (the middle of a smooth one), 3 × 3 k-points centred on Γ, Gaussian smearing of 0.15 eV extrapolated to zero, and a dipole correction. Sites and saddles were run without spin, unless a test of each found a lower magnetic state. Each site and saddle is converged to 0.03 eV/Å on DFT's own forces, and each saddle's DFT curvature along its path is negative or nearly zero, unless a doubt says otherwise. Forces had an SCF tolerance of 1e-6 eV an atom, which is looser than the default. Each energy had the default, and the program's search for lower electronic states.", "PBEsol": "Converged in the same way at its own lattice constant (-0.1%), with a cutoff of 420 eV. Its points began at r²SCAN+rVV10's, and it had no search of its own for other sites or paths.", "RPBE": "Converged in the same way at its own lattice constant (+1.4%), with a cutoff of 420 eV. Its points began at r²SCAN+rVV10's, and it had no search of its own for other sites or paths.", "search": "The learned potential PET-MAD-S v1.6.0, corrected to this case's 11 r²SCAN+rVV10 points, proposed the structures. From 6 unlike places it found 2 sites and traced 2 paths between sites, and 4 exchanges with one surface atom, of which DFT followed the lowest if it came within about 0.6 eV of the hops. Every energy here is DFT's, but which sites a saddle joins, and the stability of each point in other directions, rest on that corrected potential. An exchange that DFT didn't follow can still end far below the adatom's lowest site.", "left_out": "The energies have no zero-point or thermal part, and no spin–orbit coupling. The cell is neutral, and the surface has no defects but those named."}, "known_errors": ["No measurement on a strained, capped, alloyed or partly covered metal was compared. Against 87 measured barriers on flat faces, mostly of metals, r²SCAN+rVV10's median error is 26% (0.08 eV), more often too high than too low, which misses our mark of 20%. Between cases that share an adatom or a substrate and differ by over 0.1 eV, it has the right order in 169 of 186 pairs, with a mean error of 47% of the mean difference. The measurements have errors too, and those of different laboratories sometimes differ severalfold. On the 67 that all three have, the median errors are 25% in r²SCAN+rVV10, 26% in PBEsol and 19% in RPBE.", "Against 26 measured adsorption energies of metal atoms, nearly all on metals, r²SCAN+rVV10's median error is 26% (0.53 eV; always guessing the measured median gives 15%), and it binds too strongly in 21. That misses our mark of 10%.", "A harder search from other starts, begun on another potential, was made for 24 random cases of this sort. It changed none of 31 barriers by over 0.03 eV, and 2 more had a value in only one of the searches. Rearranged structures are only met by chance, and it met one over 0.1 eV below the usual search's lowest in 1 of those cases. In one its lowest site was 1.6 eV (20%) higher.", "In 15 random cases on flat metals, two more layers with a finer k-mesh and more vacuum changed barriers by a mean of 0.01 eV (2% of their mean size) and at most 0.03 eV, and adsorption energies by a mean of 0.04 eV (1% or less of their mean size) and at most 0.14 eV. In 1 case the larger cell gave no barrier. In one more the two cells' lowest sites were unlike structures, 2.8 eV apart.", "In 11 random cases on flat metals, a wider cell changed barriers by a mean of 0.01 eV (3% of their mean size) and at most 0.07 eV, and adsorption energies by a mean of 0.04 eV (1% of their mean size) and at most 0.11 eV. In one more the two cells' lowest sites were unlike structures, 1.1 eV apart."], "meanings": "An adsorption energy is from the clean slab and the free atom, and is negative where the atom binds. A barrier for hopping is the highest saddle on the lowest route that was found from the adatom's lowest site to a copy of it, less that site's energy. A structure counts as rearranged, and not as a site, if an atom of the slab has left its place, or if the adatom lies over 2 Å below where it would touch the slab from above (by covalent radii).", "doubts": ["Some of these results are doubtful; see the notes after them."], "energies_eV": {"barrier for hopping, in the easiest direction": {"r²SCAN+rVV10": 0.271, "PBEsol": 0.254, "RPBE": 0.233}, "adsorption energy": {"r²SCAN+rVV10": -5.205, "PBEsol": -5.434, "RPBE": -4.263}}, "agreement_between_methods": ["The barrier for hopping spans 0.038 eV among these 3 methods, or 15% of their mean size.", "The adsorption energy spans 1.171 eV among these 3 methods, or 24% of their mean size.", "They agree on the sign of each energy that more than one of them gives."], "rates_per_second": {"about": "At 25, 100, 250 and 400 °C, for crossing one copy of that saddle from the site that its barrier counts from, by transition-state theory with no tunnelling or recrossing. Every method takes r²SCAN+rVV10's prefactors, which treat the adatom alone, on a held slab, as a quantum harmonic oscillator. The prefactors haven't been checked against measurements, and an error of 0.1 eV in a barrier changes a rate 49-fold at 25 °C and 5.6-fold at 400 °C.", "hopping, in the easiest direction": {"prefactor": "1.6e12, 1.6e12, 1.6e12, 1.6e12 (from vibrations of 2.1, 2.1 and 4.6 THz at the site, and 2.7 and 4.5 THz across the saddle)", "r²SCAN+rVV10": "4.2e7, 3.5e8, 4.0e9, 1.5e10", "PBEsol": "8.2e7, 6.0e8, 5.8e9, 2.0e10", "RPBE": "1.9e8, 1.2e9, 9.2e9, 2.9e10", "fastest_over_slowest": "4.4, 3.3, 2.3, 1.9"}}, "routes_in_r²SCAN+rVV10": {"barrier for hopping, in the easiest direction": "Routes of this height span the whole plane. On the corrected potential one of them has 2 moves, of 1.6 and 1.6 Å, and advances by (2.8, 0.0) Å."}, "sites_and_saddles_in_r²SCAN+rVV10": {"lowest site": {"place": "an fcc hollow (above no atom of the second layer)", "nearest_neighbours_A": "3 Ir at 2.56", "height_over_the_clean_slab's_outermost_atom_A": 2.01, "most_displaced_atom_of_the_slab": "Ir, by 0.06 Å", "adatom's_Bader_charge_e": -0.16, "adatom's_Hirshfeld_moment_muB": 0.0, "change_in_the_work_function_eV": -0.39, "atoms_around_the_adatom_A": "Pt 0.00 0.00 0.00; Ir 1.41 -0.82 -1.97; Ir 0.00 1.63 -1.97; Ir -1.41 -0.82 -1.97; Ir 2.77 1.60 -2.01; Ir 0.00 -3.20 -2.01; Ir -2.77 1.60 -2.01"}, "saddle of the hop": {"energy_over_the_lowest_site_eV": 0.271, "place": "a bridge", "nearest_neighbours_A": "2 Ir at 2.48", "height_over_the_clean_slab's_outermost_atom_A": 2.01, "most_displaced_atom_of_the_slab": "Ir, by 0.11 Å", "adatom's_Bader_charge_e": -0.16, "adatom's_Hirshfeld_moment_muB": 0.0, "change_in_the_work_function_eV": -0.36, "adatom's_rough_share_of_the_motion_along_the_path": 0.96, "atoms_around_the_adatom_A": "Pt 0.00 0.00 0.00; Ir 0.70 -1.30 -1.99; Ir -0.77 1.26 -1.99; Ir 2.03 1.17 -1.97; Ir -2.07 -1.19 -1.98; Ir 3.44 -1.21 -2.01; Ir 0.67 3.59 -2.01; Ir -0.72 -3.61 -2.01; Ir -3.49 1.18 -2.01"}, "other site 1": {"energy_over_the_lowest_site_eV": 0.043, "place": "an hcp hollow (above an atom of the second layer)", "nearest_neighbours_A": "3 Ir at 2.55", "height_over_the_clean_slab's_outermost_atom_A": 1.97, "most_displaced_atom_of_the_slab": "Ir, by 0.09 Å", "adatom's_Bader_charge_e": -0.15, "adatom's_Hirshfeld_moment_muB": 0.0, "change_in_the_work_function_eV": -0.38, "atoms_around_the_adatom_A": "Pt 0.00 0.00 0.00; Ir 0.00 -1.67 -1.93; Ir 1.44 0.83 -1.93; Ir -1.44 0.83 -1.93; Ir 2.77 -1.60 -1.97; Ir -2.77 -1.60 -1.97; Ir 0.00 3.20 -1.97; Ir 0.00 0.00 -4.12"}}, "clean_surface": {"work_function_eV": {"r²SCAN+rVV10": 5.58, "PBEsol": 5.57, "RPBE": 5.31}, "top_layer's_d_band_centre_from_the_Fermi_level_eV": {"r²SCAN+rVV10": {"Ir": -2.21}}}, "free_atom": {"moment_muB": {"r²SCAN+rVV10": 2.0, "PBEsol": 2.0, "RPBE": 2.0}, "has_fractional_occupations_in": ["PBEsol"]}, "notes_on_the_results": {"doubts": ["For the other site 1 and clean slab, the program warned in r²SCAN+rVV10 that it couldn't rule out a lower magnetic state."]}, "run_times": ["r²SCAN+rVV10 relaxation of a bulk metal in the DFT code (1 atoms): 12 s on 8 vCPUs (AMD EPYC).", "r²SCAN+rVV10 relaxation of a clean slab (64 atoms): 1,209 s on 16 vCPUs (AMD EPYC).", "search for sites and paths on the learned potential PET-MAD-S v1.6.0 (65 atoms): 141 s on 8 vCPUs (Intel Xeon).", "r²SCAN+rVV10 single points that steer the search in the DFT code, 2 runs (65 atoms): 17 to 19 s each on one H100.", "search for sites and paths on the learned potential PET-MAD-S v1.6.0, corrected to the DFT points so far, 3 runs (65 atoms): 75 to 147 s each on 8 vCPUs (AMD EPYC, Intel Xeon).", "r²SCAN+rVV10 points that settle a minimum, and its search for lower states, in the DFT code, 2 runs (65 atoms): 58 to 113 s each on one H100.", "r²SCAN+rVV10 points that settle a saddle, and its search for lower states, in the DFT code (65 atoms): 74 s on one H100.", "r²SCAN+rVV10 single point of a clean slab, with the search for lower states, in the DFT code (64 atoms): 2,660 s on 16 vCPUs (AMD EPYC).", "r²SCAN+rVV10 states of a free atom in the DFT code (1 atoms): 323 s on 8 vCPUs (AMD EPYC).", "r²SCAN+rVV10 single points for the adatom's vibrations in the DFT code, 2 runs (65 atoms): 24 s each on one H100.", "PBEsol relaxation of a bulk metal in the DFT code (1 atoms): 8 s on 8 vCPUs (AMD EPYC).", "PBEsol relaxation of a clean slab, 2 runs (64 atoms): 33 to 259 s each on 16 vCPUs (AMD EPYC, Intel Xeon).", "PBEsol single point of a clean slab, with the search for lower states, in the DFT code (64 atoms): 308 s on 16 vCPUs (AMD EPYC).", "PBEsol states of a free atom in the DFT code (1 atoms): 16 s on 8 vCPUs (AMD EPYC).", "PBEsol points that settle a minimum, and its search for lower states, in the DFT code, 2 runs (65 atoms): 31 to 45 s each on one H100.", "PBEsol points that settle a saddle, and its search for lower states, in the DFT code (65 atoms): 33 s on one H100.", "RPBE relaxation of a bulk metal in the DFT code (1 atoms): 9 s on 8 vCPUs (AMD EPYC).", "RPBE relaxation of a clean slab, 2 runs (64 atoms): 30 to 419 s each on 16 vCPUs (AMD EPYC).", "RPBE single point of a clean slab, with the search for lower states, in the DFT code (64 atoms): 255 s on 16 vCPUs (AMD EPYC).", "RPBE states of a free atom in the DFT code (1 atoms): 24 s on 8 vCPUs (AMD EPYC).", "RPBE points that settle a minimum, and its search for lower states, in the DFT code, 2 runs (65 atoms): 27 to 41 s each on one H100.", "RPBE points that settle a saddle, and its search for lower states, in the DFT code (65 atoms): 33 s on one H100."]}